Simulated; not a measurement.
{"formula": "Tl6AtBr5", "space_group": "C2/m", "property": "electric field gradients and quadrupole couplings", "method": {"name": "r²SCAN+rVV10", "program": "dft", "known_error": "In our tests on 74 crystals, 83 quadrupole couplings of various elements lay typically 10% from the measured ones, and within 25% four times in five, though small ones can be far off."}, "notes": ["The gradients are for atoms at rest. Vzz is the tensor's principal value of largest size. A coupling is the size of eQVzz/h, for the isotope's tabulated quadrupole moment Q (Stone, IAEA, INDC(NDS)-0833, 2021). A site's number counts its element's sites in the structure's order.", "Spin–orbit coupling is left out, which can move the gradients at and beside Tl and At. In our tests it moved some heavy elements' by next to nothing, and Bi's in Bi₂Se₃ by over half.", "We haven't compared a gradient at Tl1, Tl2 and At with measurement, so the known error doesn't cover it.", "The remaining notes are on the crystal's structure and ground state.", "Nearly all the compounds of At from which the hull is built are copies of like elements' compounds, so a missing competing phase is likelier than usual.", "Spin–orbit coupling, left out unless a result names it, is strong in At. In our r²SCAN tests it raised four astatides' formation energies by 0.2 eV per At atom, lowered KAtF₄'s by as much, and narrowed the astatides' gaps by up to 0.9 eV.", "Without spin–orbit coupling, the gap in r²SCAN+rVV10 of a halide of Tl or Pb is typically about 10% too narrow.", "With spin–orbit coupling a gap in r²SCAN+rVV10 is usually too narrow, so it needn't be nearer the real one than the gap without."], "caution": "Some of these results are doubtful; see the notes after them.", "structure": {"cell": {"a": 8.089, "b": 14.335, "c": 8.188, "beta": 110.3}, "sites": [["Tl", "4i", 0.2696, 0, 0.7511], ["Tl", "8j", 0.2367, 0.3258, 0.7376], ["At", "2a", 0, 0, 0], ["Br", "2d", 0, 0.5, 0.5], ["Br", "4g", 0, 0.3257, 0], ["Br", "4h", 0, 0.1539, 0.5]], "relaxed_in": "r²SCAN+rVV10", "starting_structure": "a guess, made by putting other elements into another crystal's structure, with its cell estimated from like compounds, by learned potentials and a fit to DFT's volumes"}, "values": {"sites": {"Tl1": {"Vzz_1e21_V_per_m2": -5.99, "asymmetry": 0.03}, "Tl2": {"Vzz_1e21_V_per_m2": -3.89, "asymmetry": 0.86}, "At": {"Vzz_1e21_V_per_m2": -4.18, "asymmetry": 0.47}, "Br1": {"Vzz_1e21_V_per_m2": -2.39, "asymmetry": 0.23, "Vzz_axis": "at 78° to its shortest bond (to Tl)", "isotope": "79Br", "quadrupole_coupling_size_MHz": 17.9, "highest_NQR_line_MHz": 9.01}, "Br2": {"Vzz_1e21_V_per_m2": 1.41, "asymmetry": 0.3, "Vzz_axis": "at 59° to its shortest bond (to Tl)", "isotope": "79Br", "quadrupole_coupling_size_MHz": 10.5, "highest_NQR_line_MHz": 5.33}, "Br3": {"Vzz_1e21_V_per_m2": 0.92, "asymmetry": 0.93, "Vzz_axis": "at 51° to its shortest bond (to Tl)", "isotope": "79Br", "quadrupole_coupling_size_MHz": 6.84, "highest_NQR_line_MHz": 3.88}}}, "ground_state": {"method": "r²SCAN+rVV10", "program": "dft", "energy_above_hull_meV_per_atom": 36, "magnetic_order": "none"}, "notes_on_the_results": {"notes": ["By Löwdin's projections, Br1's p orbital along the axis of Vzz holds 1.81 electrons, and the two across it 1.77 each on average; Br2's p orbital along the axis of Vzz holds 1.78 electrons, and the two across it 1.79 each on average; Br3's p orbital along the axis of Vzz holds 1.78 electrons, and the two across it 1.79 each on average. These counts move charge from anions to cations, so they compare only between sites with like neighbours, and to about 0.03 electron. In our tests an imbalance of under 0.2 electron followed the gradient poorly.", "Where the asymmetry is near 1, Vzz's sign and axis say little."]}, "run_times": {"this_property": ["r²SCAN+rVV10 single point with electric field gradients (12 atoms, 100 k-points): 16 s on 16 vCPUs (Intel Xeon).", "r²SCAN+rVV10 single point (12 atoms, 100 k-points): 17 s on 16 vCPUs (Intel Xeon).", "Together these used 8.8 vCPU-minutes."]}}